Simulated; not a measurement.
{"formula": "AuSn", "space_group": "Fm-3m", "property": "relaxed structure and formation energy", "method": {"name": "r²SCAN", "program": "dft", "known_error": "On alloys and other crystals with few anions or none in our tests, it missed measured formation enthalpies by 0.05 eV per atom and volumes by 1.5% on average. Its competing phases and elements may have used any of our builds. Put on one zero, their energies agreed within 0.13 meV per atom in nine of ten, but about one magnetic run in fifty ended in another state."}, "notes": ["The values with spin–orbit coupling rest on a further run, with no atom moved. All the others leave it out.", "The hull is built from a list of measured and predicted phases of these elements, in the same method. Most of those were relaxed by a learned potential and then loosely by DFT, which in a few left the potential's cell as it was.", "In our tests the cohesive energies of 22 transition metals missed by 0.4 eV per atom on average, and a compound carries its elements' errors in proportion.", "The states at the Fermi level are averaged over about 0.1 eV.", "The formation energy is relative to fcc Au and grey Sn.", "r²SCAN puts grey tin, the reference for Sn, about 0.1 eV per atom too far below white tin, the metal (against the real difference in Mehl et al., arXiv:2010.07168). So a metal's formation energy can be about 0.1 eV too high for each Sn atom, as our fit to measured intermetallics also finds, with a wide scatter. That changes its energy above the hull only where elemental Sn is a competing phase."], "caution": "Some of these results are doubtful; see the notes after them.", "structure": {"cell": {"a": 5.693}, "sites": [["Au", "4a", 0, 0, 0], ["Sn", "4b", 0.5, 0.5, 0.5]], "relaxed_in": "r²SCAN", "before_relaxation": {"source": "a calculated one from the Alexandria database", "space_group": "P2_12_12_1", "cell": {"a": 5.707, "b": 5.785, "c": 11.026}, "sites": [["Au", "4a", 0.1688, 0.0552, 0.4995], ["Au", "4a", 0.2173, 0.5985, 0.8088], ["Sn", "4a", 0.1631, 0.5721, 0.5483], ["Sn", "4a", 0.2033, 0.8914, 0.252]]}}, "values": {"formation_energy_eV_per_atom": -0.087, "energy_above_hull_meV_per_atom": 43, "cohesive_energy_eV_per_atom": 3.43, "band_gap_eV": 0.0, "states_at_fermi_level_per_eV_per_atom": 0.43, "unenhanced_sommerfeld_coefficient_mJ_per_K2_per_mol_of_atoms": 1.0, "density_g_per_cm3": 11.37, "volume_Å3_per_atom": 23.06, "magnetic_order": "none", "formation_energy_with_spin_orbit_eV_per_atom": -0.083, "band_gap_with_spin_orbit_eV": 0.0, "states_at_fermi_level_with_spin_orbit_per_eV_per_atom": 0.44, "dimensions_of_bonding": 3, "is_polar": false, "nearest_neighbours_Å": {"Au–Sn": 2.85}, "neighbours": {"Au": "6 Sn at 2.85 Å [octahedron]", "Sn": "6 Au at 2.85 Å [octahedron]"}, "lowest_mixture_of_other_formulas": [{"formula": "Au2Sn3", "space_group": "Pnma", "share_of_atoms": 0.625, "formation_energy_eV_per_atom": -0.115, "structure_is_from": "our own calculations"}, {"formula": "Au2Sn", "space_group": "Pnma", "share_of_atoms": 0.375, "formation_energy_eV_per_atom": -0.068, "structure_is_from": "Alexandria"}], "energy_above_that_mixture_meV_per_atom": 10}, "measured": ["Measured on AuSn (B8_1, P63/mmc): band gap 0 eV (a metal, no gap).", "Measured on AuSn (δ, NiAs type, P63/mmc): density 11.74 g/cm³.", "Measured on AuSn (NiAs type, P63/mmc): density 11.6 g/cm³.", "Measured on AuSn (δ, P63/mmc): density 11700 kg/m³, or 11.7 g/cm³.", "Measured on AuSn (hexagonal, P63/mmc): formation enthalpy -30.5 kJ/mol (298 K).", "Measured on AuSn (nickel arsenide structure, P63/mmc): formation enthalpy -31 kJ/mol.", "Measured on AuSn (NiAs type, P63/mmc): formation enthalpy -30.1 kJ/mol (298 K).", "Measured on SnAu (P63/mmc): volume 22.35 Å³/atom (diffraction)."], "notes_on_the_results": {"notes": ["DFT reaches this structure both by itself and after a learned potential has taken the relaxation's first steps. No distortion of lower symmetry was looked for, except any that an order of spins or orbitals brings, so the crystal may be unstable against one.", "The crystal's relaxation began in space group P2_12_12_1 with 16 atoms in the primitive cell, and ended within 0.03 Å of the higher symmetry of space group Fm-3m.", "The crystal lies 43 meV per atom above another structure of this formula, a measured one (COD 1510301) in space group P6_3/mmc. That structure has a formation energy of −0.130 eV per atom and 23.0 Å³ per atom, and is listed with 4 atoms in its primitive cell. On its own mesh of k-points, that structure's gap is zero in r²SCAN.", "No lower state came from starting with parallel spins."]}, "run_times": {"relaxation_and_ground_state": ["The learned potential PET-MAD, first guess at the structure, which DFT may not use (16 atoms): 13 s on 4 vCPUs (AMD EPYC).", "r²SCAN single point, 7 runs: from 5 s (2 atoms, 6×6×6 k-mesh, spin-polarised) to 37 s (16 atoms, 24 k-points, spin-polarised) on 4 vCPUs (AMD EPYC), summing to 2.2 min.", "r²SCAN single point, 2 runs (16 atoms, 100 k-points, spin-polarised, light settings): 18 to 19 s each on 16 vCPUs (AMD EPYC).", "r²SCAN relaxation, 4 runs (16 atoms): from 27 s (100 k-points, 5 steps) to 54 s (120 k-points, 10 steps) on 16 vCPUs (AMD EPYC), summing to 2.4 min.", "r²SCAN relaxation, 2 runs (2 atoms): 7 s (2,000 k-points, 2 steps) and 13 s (17×17×17 k-mesh, 4 steps) on 4 vCPUs (AMD EPYC).", "r²SCAN single point with band energies (2 atoms, 1,024 k-points, bands at 145 k-points): 8 s on 4 vCPUs (AMD EPYC).", "r²SCAN single point with density of states (2 atoms, 14×14×14 k-mesh): 8 s on 4 vCPUs (AMD EPYC).", "r²SCAN+SOC single point with density of states (2 atoms, 14×14×14 k-mesh): 14 s on 4 vCPUs (AMD EPYC).", "Together these used 61 vCPU-minutes."]}}